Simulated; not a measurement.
{"formula": "Sr2Ir3CuGa4", "space_group": "P-4m2", "property": "Bader charges", "method": {"name": "r²SCAN, with Bader's analysis of the density", "program": "our DFT code", "known_error": "In our tests on over 100 crystals, our DFT code's and VASP's mean charges of an element differed by 0.01 e in the median, and by about 0.3 e at most, in perchlorates, where our DFT code's match a calculation with all the electrons."}, "notes": ["Sites are numbered by element in the order of the structure's list, and are given only where an element's atoms differ by 0.05 e or more.", "A Bader charge is not an oxidation state: in a salt it's usually smaller, and in an alloy it also counts how the atoms share the space.", "Our own script averages the atoms' charges, and gives any maximum of the density on a bond between two like atoms of a non-metal or metalloid to those atoms.", "Electrons between the atoms, as in an electride, count as an atom's unless the density has a maximum there.", "The values leave out spin–orbit coupling."], "structure": {"cell": {"a": 4.302, "c": 10.248}, "sites": [["Sr", "2g", 0, 0.5, 0.2476], ["Ir", "1a", 0, 0, 0], ["Ir", "2g", 0, 0.5, 0.6299], ["Cu", "1b", 0.5, 0.5, 0], ["Ga", "1c", 0.5, 0.5, 0.5], ["Ga", "1d", 0, 0, 0.5], ["Ga", "2g", 0, 0.5, 0.8765]], "relaxed_in": "r²SCAN", "starting_structure": "a calculated one from the Alexandria database"}, "values": {"mean_charges_e": {"Sr": 1.41, "Ir": -1.36, "Cu": -0.15, "Ga": 0.36}, "charges_of_unlike_sites_e": {"Ir1": -1.22, "Ir2": -1.43, "Ga1": 0.49, "Ga2": 0.5, "Ga3": 0.22}, "mean_basin_volumes_Å3": {"Sr": 17.4, "Ir": 26.2, "Cu": 15.9, "Ga": 15.1}}, "ground_state": {"method": "r²SCAN", "program": "our DFT code", "energy_above_hull_meV_per_atom": 50, "magnetic_order": "none"}, "run_times": {"this_property": ["Our DFT code, r²SCAN single point with Bader charges (10 atoms, 486 k-points): 62 s on 4 vCPUs (AMD EPYC)."]}}